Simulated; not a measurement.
{"formula": "CeSi", "space_group": "Pnma", "property": "band gap", "method": {"name": "HSE06, without phonons or spin–orbit coupling", "program": "dft", "known_error": "In our tests HSE06 closed several narrow gaps, of up to 0.3 eV, and an optical one of 0.75 eV. A zero can also be false where the real crystal has a lower symmetry."}, "notes": ["The remaining notes are on the crystal's structure and ground state.", "A real form can lie above another if it is made at high pressure or temperature. DFT can also misrank two forms, as r²SCAN puts rutile above anatase, and hcp Co above bcc.", "r²SCAN leaves the 4f electron of trivalent Ce at the Fermi level, which can make an insulator a metal. A partly filled 4f shell has several states in r²SCAN, and a calculation can end in one that is up to 0.1 eV per atom above the lowest.", "r²SCAN can give a metal moments that are too large, or that the real one lacks, and can choose the wrong order."], "caution": "Some of these results are doubtful; see the notes after them.", "structure": {"cell": {"a": 8.281, "b": 3.962, "c": 5.962}, "sites": [["Ce", "4c", 0.1795, 0.25, 0.1147], ["Si", "4c", 0.0334, 0.25, 0.6149]], "relaxed_in": "r²SCAN", "starting_structure": "a measured one from the Crystallography Open Database"}, "values": {"band_gap_eV": 0.0}, "measured": ["Measured: band gap 0 eV (FeB type, a metal, no gap)."], "ground_state": {"method": "r²SCAN", "program": "dft", "energy_above_hull_meV_per_atom": 11, "band_gap_eV": 0.0, "magnetic_order": "ferromagnetic", "kind_of_order_is_decided_in_this_method": false}, "notes_on_the_results": {"notes": ["Neither spin has a gap at the Fermi level in HSE06.", "HSE06's state is the lower of two that were found with the d or f orbitals filled differently, by 8 meV per atom.", "The remaining notes are on the crystal's structure and ground state.", "The crystal lies 11 meV per atom above another structure of this formula, one built by analogy with a form of LaSi, in space group Cmcm.", "The magnetic order is undecided, since the lowest states are too close to rank with confidence."]}, "run_times": {"this_property": ["HSE06 single point with band energies, 2 runs (8 atoms, 108 k-points, bands at 11 k-points, spin-polarised): 19 to 38 min each on 16 vCPUs (AMD EPYC).", "PBEsol+U single point, 2 runs (8 atoms, 18 k-points, spin-polarised): 9 to 22 s each on 4 vCPUs (AMD EPYC).", "PBEsol+U search for the lowest filling of the orbitals (8 atoms, 18 k-points, spin-polarised, light settings): 27 s on 4 vCPUs (AMD EPYC).", "Together these used 15 vCPU-hours."]}}